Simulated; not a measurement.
{"formula": "C2H6OSe", "space_group": "P-1", "property": "spin–orbit splittings at the band edges", "method": {"name": "r²SCAN with spin–orbit coupling", "program": "dft", "known_error": "In our tests on 11 semiconductors with no atom heavier than tellurium, r²SCAN's split-off energies were typically 5% under the measured ones (in Carrier and Wei, arXiv:cond-mat/0403409), while its gaps are usually too narrow, and its spin splittings have had only one test against measurement (Sakano et al., arXiv:1205.3005)."}, "notes": ["The bands, and so the gap, were made self-consistent with spin–orbit coupling, with no atom moved.", "The crystal has an inversion, which with time reversal keeps every level twofold, so no band's spins are split.", "Coordinates of k are in the reciprocal axes of the conventional cell.", "The remaining notes are on the crystal's structure and ground state.", "In a crystal of molecules, the gap in r²SCAN+rVV10 was typically 35 to 45% narrower than by G₀W₀ in our tests."], "structure": {"cell": {"a": 4.934, "b": 5.914, "c": 6.817, "alpha": 107.62, "beta": 89.86, "gamma": 95.22}, "sites": [["C", "2i", 0.189, 0.2569, 0.0083], ["C", "2i", 0.2034, 0.3532, 0.6196], ["H", "2i", -0.032, 0.2562, 0.0056], ["H", "2i", -0.0147, 0.3667, 0.6348], ["H", "2i", 0.2556, 0.1501, 0.1015], ["H", "2i", 0.2605, 0.2989, 0.4591], ["H", "2i", 0.3231, 0.5151, 0.7097], ["H", "2i", 0.2875, 0.4384, 0.0573], ["O", "2i", 0.3714, 0.8727, 0.2581], ["Se", "2i", 0.2864, 0.0971, 0.7267]], "relaxed_in": "r²SCAN+rVV10", "starting_structure": "a measured one from the Crystallography Open Database"}, "values": {"r²SCAN_gap_without_the_coupling_eV": 4.12, "r²SCAN_gap_with_the_coupling_eV": 4.12, "valence_top_at": "near k = (−0.12, 0.33, 0.08)", "conduction_bottom_at": "zone-boundary point k = (0.5, −0.5, 0)", "valence_spin_splitting_meV": 0, "valence_spin_splitting_coefficient_α_eV_Å": 0, "conduction_spin_splitting_meV": 0, "conduction_spin_splitting_coefficient_α_eV_Å": 0}, "ground_state": {"method": "r²SCAN+rVV10", "program": "dft", "energy_above_hull_meV_per_atom": 243, "magnetic_order": "none"}, "notes_on_the_results": {"notes": ["Without the coupling, neither edge is a threefold level that lies clear of the other bands, so no split-off energy is given.", "The remaining notes are on the crystal's structure and ground state.", "Its volume ends 6% smaller than in the measured structure from which it began. The calculation leaves out thermal and zero-point expansion."]}, "run_times": {"this_property": ["r²SCAN single point (20 atoms, 48 k-points): 17 s on 4 vCPUs (Intel Xeon).", "r²SCAN single point (20 atoms, 240 k-points): 18 s on 16 vCPUs (Intel Xeon).", "r²SCAN single point with band energies, 2 runs (20 atoms, 48 k-points): 8 s (bands at 52 k-points) and 14 s (bands at 197 k-points) on 16 vCPUs (Intel Xeon).", "r²SCAN single point with band energies (20 atoms, 48 k-points, bands at 15 k-points): 13 s on 4 vCPUs (Intel Xeon).", "r²SCAN+SOC single point with band energies (20 atoms, 48 k-points, with a search for the band edges over many further k-points): 13 s on 16 vCPUs (Intel Xeon).", "Together these used 16 vCPU-minutes."]}}